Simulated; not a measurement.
{"series": "A molecule parts over two of the surface's atoms (the etchant: HBr; the proton's relay: none; the surface: bare zinc-blende ZnS(110); the atoms to which its halves are drawn: Zn and S; the earlier steps' gas: HBr)", "what_changes": "the number of earlier steps on that atom", "about": "These values are gathered from the members' own records, and the series may have further members that aren't given here. A pair of members is compared in the methods that have both. The methods disagree on it if two put it in opposite orders, each by more than any stated margin, and it's otherwise too close to tell if one is within that margin. Signs are counted likewise. A percentage is null where the mean size is within the margin. Agreement between methods doesn't show that they're right.", "quantities": [{"quantity": "the adsorption energy, in eV", "methods_and_checks": ["Plane-wave PAW DFT on slabs in the DFT code, with no zero-point terms. A learned potential proposed the structures, r²SCAN+rVV10 converged them, and any other method is a single point on those. This sort of step hasn't been checked against measurements. Where 17 saddles from the same search were set against experiments, mostly for small molecules on silicon and metals, r²SCAN+rVV10's energy from the gas was off by 0.38 eV on average (70% of their mean size), and too low in 16. RPBE has no dispersion term, so can put a state that dispersion binds, as it does a large adsorbed molecule, far too high. The methods' agreement is therefore also counted without it."], "members": [{"member": "0", "r²SCAN+rVV10": -0.43, "HSE06-D3(BJ)": -0.47, "rev-vdW-DF2": -0.35, "RPBE": 0.05, "ωB97M-V": -0.42}, {"member": "1", "note": "Its own record lists a doubt. Its path starts with one bond already parted, for which no saddle was located. On its path the gas has already split at other atoms by the path's start, at -0.95 eV in r²SCAN+rVV10, and the way on to the named cation is uphill. In its path's product the new halogen also bridges to a second cation, Zn50.", "r²SCAN+rVV10": -1.11, "HSE06-D3(BJ)": -1.12, "rev-vdW-DF2": -0.98, "RPBE": -0.45, "ωB97M-V": -0.87}], "agreement": {"margin": 0.03, "all methods but RPBE": {"on_each_member's_sign": {"agree": 2, "disagree": 0}, "on_each_pair's_order": {"agree": 1, "disagree": 0}}, "all methods": {"on_each_member's_sign": {"agree": 1, "disagree": 1}, "on_each_pair's_order": {"agree": 1, "disagree": 0}}, "HSE06-D3(BJ) against r²SCAN+rVV10": {"on_each_member's_sign": {"agree": 2, "disagree": 0}, "on_each_pair's_order": {"agree": 1, "disagree": 0}, "mean_difference": -0.025, "mean_absolute_difference_as_percent_of_the_mean_size": 3.2, "mean_absolute_difference_in_changes_between_members_as_percent_of_their_mean_size": 4.4}, "rev-vdW-DF2 against r²SCAN+rVV10": {"on_each_member's_sign": {"agree": 2, "disagree": 0}, "on_each_pair's_order": {"agree": 1, "disagree": 0}, "mean_difference": 0.105, "mean_absolute_difference_as_percent_of_the_mean_size": 13.6, "mean_absolute_difference_in_changes_between_members_as_percent_of_their_mean_size": 7.4}, "ωB97M-V against r²SCAN+rVV10": {"on_each_member's_sign": {"agree": 2, "disagree": 0}, "on_each_pair's_order": {"agree": 1, "disagree": 0}, "mean_difference": 0.125, "mean_absolute_difference_as_percent_of_the_mean_size": 16.2, "mean_absolute_difference_in_changes_between_members_as_percent_of_their_mean_size": 33.8}, "RPBE against r²SCAN+rVV10": {"on_each_member's_sign": {"agree": 1, "disagree": 1}, "on_each_pair's_order": {"agree": 1, "disagree": 0}, "mean_difference": 0.57, "mean_absolute_difference_as_percent_of_the_mean_size": 74.0, "mean_absolute_difference_in_changes_between_members_as_percent_of_their_mean_size": 26.5}}}, {"quantity": "the reaction energy, in eV", "methods_and_checks": ["Plane-wave PAW DFT on slabs in the DFT code, with no zero-point terms. A learned potential proposed the structures, r²SCAN+rVV10 converged them, and any other method is a single point on those. This sort of step hasn't been checked against measurements. Where 17 saddles from the same search were set against experiments, mostly for small molecules on silicon and metals, r²SCAN+rVV10's energy from the gas was off by 0.38 eV on average (70% of their mean size), and too low in 16. RPBE has no dispersion term, so can put a state that dispersion binds, as it does a large adsorbed molecule, far too high. The methods' agreement is therefore also counted without it."], "members": [{"member": "0", "note": "Its path ends as Br (on 1 Zn) + H (on 1 S).", "r²SCAN+rVV10": -0.67, "HSE06-D3(BJ)": -0.72, "rev-vdW-DF2": -0.59, "RPBE": -0.12, "ωB97M-V": -0.51}, {"member": "1", "note": "Its own record lists a doubt. On its path the gas has already split at other atoms by the path's start, at -0.95 eV in r²SCAN+rVV10, and the way on to the named cation is uphill. In its path's product the new halogen also bridges to a second cation, Zn50. Its path ends as *ZnBr–Br + H (on 1 S), where Br63 is shared with Zn50.", "r²SCAN+rVV10": -0.68, "HSE06-D3(BJ)": -0.65, "rev-vdW-DF2": -0.6, "RPBE": -0.34, "ωB97M-V": -0.66}], "agreement": {"margin": 0.03, "all methods but RPBE": {"on_each_member's_sign": {"agree": 2, "disagree": 0}, "on_each_pair's_order": {"agree": 0, "disagree": 1}}, "all methods": {"on_each_member's_sign": {"agree": 2, "disagree": 0}, "on_each_pair's_order": {"agree": 0, "disagree": 1}}, "HSE06-D3(BJ) against r²SCAN+rVV10": {"on_each_member's_sign": {"agree": 2, "disagree": 0}, "on_each_pair's_order": {"agree": 0, "disagree": 0, "too_close_to_tell": 1}, "mean_difference": -0.01, "mean_absolute_difference_as_percent_of_the_mean_size": 5.9, "mean_absolute_difference_in_changes_between_members_as_percent_of_their_mean_size": null}, "rev-vdW-DF2 against r²SCAN+rVV10": {"on_each_member's_sign": {"agree": 2, "disagree": 0}, "on_each_pair's_order": {"agree": 0, "disagree": 0, "too_close_to_tell": 1}, "mean_difference": 0.08, "mean_absolute_difference_as_percent_of_the_mean_size": 11.9, "mean_absolute_difference_in_changes_between_members_as_percent_of_their_mean_size": null}, "ωB97M-V against r²SCAN+rVV10": {"on_each_member's_sign": {"agree": 2, "disagree": 0}, "on_each_pair's_order": {"agree": 0, "disagree": 0, "too_close_to_tell": 1}, "mean_difference": 0.09, "mean_absolute_difference_as_percent_of_the_mean_size": 13.3, "mean_absolute_difference_in_changes_between_members_as_percent_of_their_mean_size": null}, "RPBE against r²SCAN+rVV10": {"on_each_member's_sign": {"agree": 2, "disagree": 0}, "on_each_pair's_order": {"agree": 0, "disagree": 0, "too_close_to_tell": 1}, "mean_difference": 0.445, "mean_absolute_difference_as_percent_of_the_mean_size": 65.9, "mean_absolute_difference_in_changes_between_members_as_percent_of_their_mean_size": null}}}]}